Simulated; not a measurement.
{"formula": "YbBr2", "space_group": "Pnnm", "property": "refractive index and optical absorption", "method": {"name": "r²SCAN+rVV10 by independent particles, moved to HSE06's gap, without excitons, local fields, phonons or spin–orbit coupling", "program": "dft", "known_error": "We have no test on compounds of ytterbium, and in our tests on 54 other crystals with direct gaps over 1.2 eV, it missed the refractive index measured below the gap by 3% on average."}, "notes": ["The onsets share the error of HSE06's gap. In our tests on two compounds of divalent ytterbium, HSE06's gap without spin–orbit coupling was 0.3 and 0.85 eV narrower than the measured one.", "HSE06 puts ytterbium's filled 4f levels too high, so a gap that starts from them is too narrow, and far too narrow with the coupling.", "The remaining notes are on the crystal's structure and ground state.", "r²SCAN binds trivalent Yb too weakly, by about 0.6 eV for each Yb atom beyond its usual error, and divalent YbCl₂ by 0.4, in our tests against measurement.", "r²SCAN puts ytterbium's filled 4f states too high, so the real gap may be much wider than r²SCAN's.", "With spin–orbit coupling a gap in r²SCAN+rVV10 is usually too narrow, so it needn't be nearer the real one than the gap without."], "caution": "Some of these results are doubtful; see the notes after them.", "structure": {"cell": {"a": 6.481, "b": 6.925, "c": 4.243}, "sites": [["Yb", "2a", 0, 0, 0], ["Br", "4g", 0.2519, 0.3437, 0]], "relaxed_in": "r²SCAN+rVV10", "starting_structure": "a calculated one from the Materials Project"}, "values": {"refractive_index_at_long_wavelengths": 1.86, "electronic_permittivity": 3.44, "refractive_index_at_589_nm": 1.91, "refractive_index_at_589_nm_by_polarisation": {"along a": 1.88, "along b": 1.9, "along c": 1.96}, "birefringence_at_long_wavelengths": 0.053, "birefringence_at_589_nm": 0.071, "abbe_number": 17, "onset_of_direct_absorption_at_1_per_μm_eV": 3.24, "onset_above_band_gap_eV": 0.06, "onset_of_direct_absorption_at_10_per_μm_eV": 3.69, "direct_absorption_at_589_nm_per_μm": 0, "efficiency_of_an_ideal_solar_cell_0.5_μm_thick_by_direct_absorption_percent": 2.6}, "ground_state": {"method": "r²SCAN+rVV10", "program": "dft", "energy_above_hull_meV_per_atom": 16, "magnetic_order": "none"}, "notes_on_the_results": {"notes": ["The shift to HSE06's gap, of 2.20 eV, is probably set by d or f levels. It would then be false for the other transitions, and this spectrum far from the real one.", "Every transition is moved up by 2.20 eV, which makes the least direct gap 3.18 eV, as in HSE06. That is also its band gap.", "The transition across r²SCAN+rVV10's least direct gap, at Γ, is weak: its Kane energy 2|p|²/m is 0.10 eV, as a mean over polarisations (0.11 along a, 0.13 along b and 0.06 along c). Several states lie at each end, and the Kane energy is summed over those at one end. No transition at that point up to 3.0 eV higher has a mean Kane energy of 1 eV.", "The polarisations' onsets lie close together: their spread, from where one reaches 1 per μm to where all do, is 0.02 eV.", "Up to 10 eV, the mean ε₂, smoothed by 0.1 eV, has a peak of 1.8 at 4.0 eV.", "Sunlight (AM1.5G) offers 1.1 mA/cm² above the band gap of 3.18 eV, of which a film 500 nm thick on a mirror, with no reflection at its front, absorbs 1.0. With only the radiative loss of a perfect absorber with that gap, a film's efficiency would be 2.6%. That is as uncertain as the absorption near the edge.", "The shift exceeds the gap that it corrects, so the strength of the absorption near the edge is uncertain. r²SCAN+rVV10 misplaces the f levels of Yb, so the transitions from or to them are unreliable.", "Spin–orbit coupling, which is left out, narrows the least direct gap by 0.62 eV, and may move the onsets by as much. The Abbe number would be lower, with the edge so near to blue light. A solar cell's efficiency could be far from this one.", "The remaining notes are on the crystal's structure and ground state.", "The crystal lies 16 meV per atom above another structure of this formula, one built by analogy with a form of YbI₂, in space group P-3m1."]}, "run_times": {"this_property": ["HSE06 single point with band energies (6 atoms, 108 k-points, bands at 7 k-points): 98 s on 16 vCPUs (AMD EPYC).", "r²SCAN+rVV10 single point with independent-particle optics (6 atoms, 200 k-points, 100-point k-mesh for the optics, 82 bands, k·p interpolation between the k-points): 57 s on 4 vCPUs (AMD EPYC).", "r²SCAN+rVV10 single point with independent-particle optics (6 atoms, 200 k-points, 1 k-point for the optics, 21 empty bands): 20 s on 4 vCPUs (AMD EPYC).", "Together these used 31 vCPU-minutes."]}}